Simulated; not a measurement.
{"formula": "Mg2Ni2RhO6", "space_group": "C2/m", "property": "relaxed structure and formation energy", "method": {"name": "r²SCAN+U (U = 2.4 eV on Ni)", "program": "dft", "known_error": "On oxides and halides with a U in our tests, it missed measured formation enthalpies by 0.03 eV per atom and volumes by 1% on average. Its competing phases and elements may have used any of our builds. Put on one zero, their energies agreed within 0.13 meV per atom in nine of ten, but about one magnetic run in fifty ended in another state."}, "notes": ["A learned potential took the relaxation's first steps, and DFT finished it. No distortion of lower symmetry was looked for, except any that an order of spins or orbitals brings, so the crystal may be unstable against one.", "The hull is built from a list of measured and predicted phases of these elements, in the same method. Most of those were relaxed by a learned potential and then loosely by DFT, which in a few left the potential's cell as it was.", "The energies of the metals with a U, and of O₂, F₂ and Cl₂, each have a shift that is fitted to measured formation enthalpies.", "The states at the Fermi level are averaged over about 0.1 eV.", "A label such as O1 counts that element's sites, in the structure's order.", "The formation energy is relative to hcp Mg, Ni's fitted energy, fcc Rh and O₂'s fitted energy.", "Our list of phases has no other structure of this formula, so none was compared.", "The calculation leaves out spin–orbit coupling, which is strong on Rh, and can change or remove the moments, and with them the order and any gap.", "r²SCAN+U can choose the wrong magnetic order, or give one to a crystal that really has none."], "caution": "Some of these results are doubtful; see the notes after them.", "structure": {"cell": {"a": 5.239, "b": 8.764, "c": 5.122, "beta": 110.69}, "sites": [["Mg", "4g", 0, 0.1728, 0], ["Ni", "4h", 0, 0.3408, 0.5], ["Rh", "2c", 0, 0, 0.5], ["O", "4i", 0.23, 0, 0.262], ["O", "8j", 0.2286, 0.1713, 0.7351]], "relaxed_in": "r²SCAN+U (U = 2.4 eV on Ni)", "before_relaxation": {"source": "a calculated one from the Alexandria database", "space_group": "C2/m", "cell": {"a": 5.303, "b": 8.859, "c": 5.181, "beta": 110.66}, "sites": [["Mg", "4g", 0, 0.1724, 0], ["Ni", "4h", 0, 0.3409, 0.5], ["Rh", "2c", 0, 0, 0.5], ["O", "4i", 0.2309, 0, 0.2618], ["O", "8j", 0.2279, 0.1716, 0.7358]]}}, "values": {"formation_energy_eV_per_atom": -1.766, "energy_above_hull_meV_per_atom": 88, "band_gap_eV": 0.0, "states_at_fermi_level_per_eV_per_atom": 0.42, "unenhanced_sommerfeld_coefficient_mJ_per_K2_per_mol_of_atoms": 0.99, "density_g_per_cm3": 5.51, "volume_Å3_per_atom": 10.0, "magnetic_order": "ferrimagnetic", "kind_of_order_is_decided_in_this_method": true, "net_moment_μB_per_formula_unit": 3.0, "dimensions_of_bonding": 3, "is_polar": false, "nearest_neighbours_Å": {"Rh–O": 1.99, "Ni–O": 2.02, "Mg–O": 2.09}, "neighbours": {"Mg": "6 O (2 at 2.09 and 4 at 2.10 Å) [MgO₆ octahedron, angles 85 to 98°]", "Ni": "6 O (2 at 2.02, 2 at 2.05 and 2 at 2.17 Å) [NiO₆ octahedron, angles 85 to 99°]", "Rh": "6 O (2 at 1.99 and 4 at 2.03 Å) [RhO₆ octahedron, angles 85 to 95°]", "O1": "1 Rh at 1.99 Å, 2 Ni at 2.05 Å and 2 Mg at 2.10 Å", "O2": "2 Ni at 2.02 and 2.17 Å, 1 Rh at 2.03 Å and 2 Mg at 2.09 and 2.10 Å"}, "shortest_distances_of_other_pairs_Å": {"Ni–Ni": 2.79, "Mg–Mg": 2.95, "Mg–Ni": 2.95, "Ni–Rh": 2.97, "Mg–Rh": 2.98}, "lowest_mixture_of_other_formulas": [{"formula": "MgNi3O4", "space_group": "Pm-3m", "share_of_atoms": 0.364, "formation_energy_eV_per_atom": -1.7, "structure_is_from": "our own calculations"}, {"formula": "Mg3NiO4", "space_group": "Pm-3m", "share_of_atoms": 0.364, "formation_energy_eV_per_atom": -2.607, "structure_is_from": "the Materials Project"}, {"formula": "RhO2", "space_group": "P4_2/mnm", "share_of_atoms": 0.273, "formation_energy_eV_per_atom": -1.055, "structure_is_from": "the Materials Project"}], "energy_above_that_mixture_meV_per_atom": 88}, "notes_on_the_results": {"notes": ["Through its 6 O, Mg shares edges with 3 Mg, 4 Ni and 2 Rh, and corners with 4 Ni and 2 Rh. Through its 6 O, Ni shares edges with 4 Mg, 3 Ni and 3 Rh, and corners with 4 Mg. Through its 6 O, Rh shares edges with 4 Mg and 6 Ni, and corners with 4 Mg.", "Occupations of the d shells' natural orbitals, out of 1 for each spin, with U = 2.4 eV on Ni: Ni, majority 1.00 × 3, 0.99, 0.97 and minority 1.00 × 3, 0.18, 0.14.", "The electrons with a U may settle in several states, and this is the lowest that a search found in this cell.", "The crystal comes out as a metal with its U, which suits insulators: a U favours moments, and an order of charges or orbitals that would open a gap can be missed."]}, "run_times": {"relaxation_and_ground_state": ["The learned potential PET-OMat, first guess at the structure, which DFT may not use (11 atoms): 11 s on 4 vCPUs (AMD EPYC).", "r²SCAN+U single point (11 atoms, 84 k-points, spin-polarised): 2.6 min on 4 vCPUs (AMD EPYC).", "r²SCAN+U single point, 2 runs (22 atoms, 147 k-points, spin-polarised, light settings): 90 s to 3.1 min each on 16 vCPUs (AMD EPYC).", "r²SCAN+U single point (44 atoms, 72 k-points, spin-polarised, light settings): 5.8 min on 32 vCPUs (AMD EPYC).", "r²SCAN+U search for the lowest filling of the orbitals, 2 runs (11 atoms, 3×3×3 k-mesh, spin-polarised, light settings): 10 to 16 s each on 4 vCPUs (AMD EPYC).", "r²SCAN+U single point, 4 runs (11 atoms): from 9 s (60 k-points, spin-polarised, light settings) to 15 s (84 k-points, spin-polarised) on 4 vCPUs (AMD EPYC), summing to 45 s.", "r²SCAN+U single point, 20 runs (spin-polarised): from 8 s (11 atoms, 256 k-points, light settings) to 85 s (22 atoms, 500 k-points) on 16 vCPUs, summing to 6.3 min.", "r²SCAN+U relaxation, 5 runs: from 13 s (11 atoms, 392 k-points, 2 steps) to 2.9 min (22 atoms, 192 k-points, spin-polarised, 15 steps) on 16 vCPUs (AMD EPYC), summing to 4.8 min.", "r²SCAN+U single point with band energies, 3 runs (11 atoms, 10×10×10 k-mesh, spin-polarised): from 25 s (bands at 59 k-points) to 39 s (bands at 631 k-points) on 16 vCPUs (AMD EPYC), summing to 89 s.", "Together these used 7.9 vCPU-hours."]}}